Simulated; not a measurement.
{"formula": "UP2O8I", "space_group": "C2/m", "property": "lattice thermal conductivity", "of": {"temperature_K": 600}, "method": {"name": "the phonons' Boltzmann equation by relaxation times, with three-phonon and isotope scattering but none by spins, and wave-like tunnelling between branches, on forces from r²SCAN", "program": "The DFT code and phono3py 4.13, with our own scripts for the force constants", "known_error": "In our tests near 300 K, some in PBEsol, crystals that were too anharmonic for this method or had imaginary modes came out at 0.3 to 4 times the measured value."}, "notes": ["The crystal is taken as perfectly ordered, and any mixing of its elements on one kind of site, as in a solid solution, would usually lower the conductivity, and greatly if their masses differ widely.", "An element's sites are numbered in the order in which the structure lists them.", "The vibrations are calculated without spin–orbit coupling, which can shift them with such heavy atoms.", "The remaining notes are on the crystal's structure and ground state.", "A partly filled 5f shell has several states in r²SCAN, and a calculation can end in one that is up to 0.1 eV per atom above the lowest, with another gap and another ranking of the magnetic orders.", "The ground state's moments on uranium are the spins alone, without the orbital moments that spin–orbit coupling brings. The real moments on uranium, and their order, may be quite different, or they may vanish.", "r²SCAN puts the filled 5f levels of uranium too high and the empty ones too low, so the real gap may be much wider than r²SCAN's, as it was by 1.5 to 2 eV in our tests of three dioxides.", "The ground state's two gaps alone don't show whether spin–orbit coupling has inverted the bands.", "With spin–orbit coupling a gap in r²SCAN is usually too narrow, unless the bands are inverted, so it needn't be nearer the real one than the gap without.", "r²SCAN can choose the wrong magnetic order, or give one to a crystal that really has none."], "caution": "Some of these results are doubtful; see the notes after them.", "structure": {"cell": {"a": 9.611, "b": 5.578, "c": 9.05, "beta": 105.43}, "sites": [["U", "2a", 0, 0, 0], ["P", "4i", 0.289, 0, 0.8005], ["O", "4i", 0.1702, 0, 0.8873], ["O", "4i", 0.2281, 0, 0.6291], ["O", "8j", 0.1149, 0.277, 0.1466], ["I", "2c", 0, 0, 0.5]], "relaxed_in": "r²SCAN", "starting_structure": "a calculated one from the Alexandria database"}, "values": {"conductivity_W_per_m_K": null}, "ground_state": {"method": "r²SCAN", "program": "dft", "energy_above_hull_meV_per_atom": 4, "magnetic_order": "antiferromagnetic", "kind_of_order_is_decided_in_this_method": false}, "notes_on_the_results": {"notes": ["The conductivity isn't settled, since the fitted force constants give imaginary phonons, among them one of 51i cm⁻¹ at Γ, with 100% of its kinetic energy on O (75% on O3 and 16% on O1), so the crystal is probably unstable at 0 K in this method.", "With the imaginary modes simply left out, phono3py gives 1.0 W/(m K) at 600 K, as a mean over directions, with principal values from 0.61 to 1.4. That is by relaxation times and tunnelling, and without four-phonon scattering. It may be far off, and counts as no value. In our test in DFT, five real crystals with modes of up to 110i cm⁻¹ came out at 0.3 to 1.9 times their measured conductivities.", "The forces are those of the antiferromagnetic state that was calculated, at 0 K. Its spins then have less symmetry than the crystal, so the fit averages the force constants over their domains, and misses the harmonic forces by 0.4%. Heat that the spins carry is left out, and so is their scattering of phonons. That scattering would lower the lattice's part, above all where the spins are disordered. In our test at 300 K, MnF₂, MnO and MnTe, and NiO and Fe₂O₃ with a U, came out at 0.7 to 1.4 times their measured conductivities, but Cr₂O₃ at 3.4 times.", "Its harmonic spectrum, by frozen waves, isn't settled, since shifts of the atoms by about 0.003 Å changed the energy or the moments by more than harmonic forces allow. So its stability isn't known, and the same may have spoilt the numbers here.", "The remaining notes are on the crystal's structure and ground state.", "The magnetic order is undecided, since the lowest states are too close to rank with confidence.", "The gap depends on the order: in r²SCAN and on the same k-points, another state, with a net moment of 1.0 μB per formula unit, has a gap that is 0.06 eV narrower."]}, "run_times": {"this_property": ["Drawing of randomly displaced supercells: 3 s on 4 vCPUs (AMD EPYC).", "r²SCAN single point, 62 runs (spin-polarised): from 25 s (72 atoms, 4 k-points) to 5.7 min (120 atoms, 2×2×2 k-mesh) on 16 vCPUs, summing to 98 min.", "PBEsol+U single point, 3 runs (24 atoms, spin-polarised): from 29 s (24 k-points) to 93 s (84 k-points) on 16 vCPUs (Intel Xeon), summing to 2.6 min.", "PBEsol+U single point, 2 runs (24 atoms, 12 k-points, spin-polarised, light settings): 19 to 20 s each on 4 vCPUs (Intel Xeon).", "PBEsol+U search for the lowest filling of the orbitals, 2 runs (24 atoms, 6 k-points, spin-polarised, light settings): 15 to 23 s each on 4 vCPUs (Intel Xeon).", "PBEsol+U relaxation (24 atoms, 24 k-points, spin-polarised, 10 steps): 2.5 min on 16 vCPUs (Intel Xeon).", "PBEsol+U single point with band energies, 2 runs (24 atoms, 84 k-points, spin-polarised): 75 s (bands at 24 k-points) and 1.9 min (bands at 107 k-points) on 16 vCPUs (Intel Xeon).", "PBEsol+U DFPT permittivity and Born charges with their ground state (24 atoms, 60 k-points, 240-point k-mesh for the field's response in a reduced basis, spin-polarised): 15 min on 32 vCPUs (Intel Xeon).", "phono3py, harmonic phonons, after a fit of force constants to given forces (12 atoms, 770 q-points): 68 s on 16 vCPUs (Intel Xeon).", "phono3py, phonon Boltzmann transport by relaxation times with three-phonon scattering, after a fit of force constants to given forces (12 atoms, 770 q-points): 4.2 min on 16 vCPUs (Intel Xeon).", "Together these used 38 vCPU-hours."]}}